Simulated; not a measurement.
{"reaction": "Pb(OEt)4 → PbH(OEt)3 + MeCHO", "what": "β-Hydride elimination from OEt in tetraethoxolead, in the gas", "ligands": {"OEt": "ethoxo"}, "about": "Each species is calculated as one uncharged molecule in vacuum, in its lowest form found, whatever its form in a real solid, liquid or vapour. Molecules are chosen to fill series, and some have never been made.", "series": ["β-Hydride elimination from OEt in M(OEt)4, in the gas", "β-Hydride elimination from X in PbX4, in the gas"], "method": {"program": "The DFT code, in Gaussian basis sets, with all electrons and scalar relativity (X2C).", "structures": "Shapes, conformers and spins were searched with the learned potential OrbMol-v2. The lowest few of each spin were then relaxed in PBE0-D3(BJ), which also gave the harmonic vibrations. That used x2c-TZVPPall on C and H, and the energies' basis on other atoms.", "energies": "Single points on those structures, each with a search for lower electronic states, in x2c-TZVPPall (quadruple zeta from K on) with added diffuse functions, and with no counterpoise correction. Open shells are unrestricted, and so is a singlet where that lowers it. Each species has the spin that is lowest in ωB97M-V, which is the main method. ωB97M(2) is a double hybrid.", "CCSD(T)": "On restricted Hartree–Fock orbitals, in x2c-TZVPPall, plus MP2's change on going to x2c-QZVPPall with added diffuse functions. Hf to Hg instead have cc-pwCVTZ-PP and cc-pwCVQZ-PP, with core potentials. The valence is correlated, with any shells just under it, and the rest is frozen. It isn't extrapolated to a complete basis.", "thermal_terms": "An ideal gas at 1 bar, of rigid rotors with PBE0-D3(BJ)'s unscaled harmonic vibrations. The entropy of modes under about 100 cm⁻¹ is damped by Grimme's formula. Only one conformer counts, so entropies and free energies of floppy molecules are rough. All the methods share these terms, and the spin–orbit shift.", "charges_and_bond_orders": "Intrinsic charges and spin populations come from the DFT code's own form of intrinsic atomic orbitals, and bond orders are Wiberg–Mayer indices in similar orbitals.", "spin_orbit_coupling": "Its shift is that of self-consistent two-component PBE0, in a triple-zeta basis with spin–orbit core potentials on heavy atoms. A light degenerate radical has its first-order lowering instead, and a free F, Cl or Br atom has its hydride's shift plus that lowering (an atom's from the DFT code's built-in PBE atom)."}, "check_against_measurements": "This kind of step is unchecked, as the check had no such case. On 16 measured enthalpies of reductive elimination (of H2, CH4, SiH4 or a halogen, mostly from groups 13 and 14), ωB97M-V is off by a mean of 11 kJ/mol (3.7%), and passes the marks that were set beforehand.", "check_of_the_search": "Of 139 random reactions that were searched again, with 2.5 times the effort and other random starts, 0 of 263 species and 2 of 32 saddles came out over 4 kJ/mol lower. The largest fall in a barrier was 41 kJ/mol (13%). The reaction enthalpies moved by a mean of 0.1 kJ/mol (0.04%). That leaves out 1 whose repeat hadn't ended.", "products_less_reactants": {"enthalpy_at_298_K_kJ_per_mol": {"ωB97M-V": 41.0, "PBE0-D3(BJ)": 51.1, "r²SCAN-D4": 60.2, "ωB97M(2)": 49.8, "CCSD(T)": 49.5}, "agreement": "The 5 values agree on its sign. They span 19 kJ/mol, or 47% of ωB97M-V's.", "its_parts_kJ_per_mol": {"ωB97M-V electronic energy": 63.2, "spin–orbit shift": -2.8, "PBE0-D3(BJ) zero-point energy": -20.6, "heating to 298 K": 1.1}, "PBE0-D3(BJ)_entropy_at_298_K_J_per_mol_K": 178, "ωB97M-V_Gibbs_energy_at_1_bar_kJ_per_mol": {"298 K": -12, "500 K": -52, "700 K": -91}, "D3(BJ)_dispersion's_part_of_PBE0's_value_kJ_per_mol": 13.6}, "barrier": {"path": "One step, in the reactant's spin, in which a hydrogen moves from the ligand's β carbon to the centre, through a four-membered ring. No other mechanism was searched, and one may be faster.", "search": "It's the lowest found in 48 tries with the learned potential OrbMol-v2, refined in PBE0-D3(BJ). Only the potential's own saddle, which lies close by, was followed downhill to both sides.", "check_against_measurements": "This reaction counts as unchecked, as the check had too few cases like it. A check on 9 measured activation energies (of β-hydride elimination from alkyls of B, Al and Ga, and of the decay of SiH4, Si2H6 and GeH4) missed its marks, as only 5 gave a saddle in PBE0. With ωB97M-V added for such saddles, 9 of the same cases give one, and ωB97M-V is off by a mean of 10 kJ/mol (6.3%), and most on Si2H6, whose saddle lies under its products. Its changes between like molecules are 83% off, and too few are clear for a verdict.", "from_the_separate_reactants_to_the_saddle_without_tunnelling": {"enthalpy_at_298_K_kJ_per_mol": {"ωB97M-V": 180.3, "PBE0-D3(BJ)": 166.6, "r²SCAN-D4": 152.7, "ωB97M(2)": 182.3, "CCSD(T)": 181.8}, "agreement": "The 5 values agree on its sign. They span 30 kJ/mol, or 16% of ωB97M-V's.", "its_parts_kJ_per_mol": {"ωB97M-V electronic energy": 197.9, "spin–orbit shift": 0.9, "PBE0-D3(BJ) zero-point energy": -17.4, "heating to 298 K": -1.0}, "PBE0-D3(BJ)_entropy_at_298_K_J_per_mol_K": -13, "ωB97M-V_Gibbs_energy_at_1_bar_kJ_per_mol": {"298 K": 184, "500 K": 185, "700 K": 186}, "D3(BJ)_dispersion's_part_of_PBE0's_value_kJ_per_mol": -1.3}, "saddle_in_PBE0-D3(BJ)": {"imaginary_wavenumber_cm⁻¹": 832, "breaking": [{"bond": "C–H", "length_Å": 1.444, "order": 0.44}, {"bond": "Pb–O", "length_Å": 2.451, "order": 0.22}], "forming": [{"bond": "Pb–H", "length_Å": 1.966, "order": 0.35}], "moving_hydrogen's_intrinsic_charge_e": -0.1, "centre's_intrinsic_charge_e": 1.52, "atoms_Å": "Pb 0.000 0.000 0.000; C 1.682 -2.863 -1.896; C 0.845 -2.464 -0.715; O 1.417 -1.973 0.324; H 2.394 -2.077 -2.147; H 1.071 -3.110 -2.765; H 2.249 -3.754 -1.603; H 0.005 -1.457 -1.319; H -0.038 -3.117 -0.573; C -1.360 -2.593 2.337; C -0.522 -1.381 2.668; O -0.843 -0.268 1.865; H -1.134 -2.954 1.331; H -2.423 -2.357 2.390; H -1.149 -3.408 3.034; H -0.719 -1.052 3.696; H 0.541 -1.636 2.603; C -3.372 -0.259 -0.733; C -2.776 1.095 -0.414; O -1.445 1.241 -0.847; H -2.875 -1.046 -0.157; H -4.432 -0.288 -0.471; H -3.269 -0.486 -1.795; H -3.336 1.876 -0.945; H -2.871 1.301 0.658; C 2.750 0.868 1.780; C 2.901 0.738 0.284; O 1.714 1.027 -0.431; H 2.073 0.100 2.167; H 2.360 1.851 2.051; H 3.713 0.727 2.276; H 3.619 1.480 -0.088; H 3.274 -0.256 0.029"}}, "rates": {"method": "Transition-state theory for this one path, with no tunnelling or recrossing. It's capped where the step or its reverse would outrun the collisions of hard spheres 5 Å across. It's the forward rate alone, in the high-pressure limit, so a small molecule at a reactor's pressure can be far slower, and a surface far faster. The rates aren't checked against measurements, and an error of 10 kJ/mol changes one 8-fold at 300 °C. The methods share their entropies, whose error can be tenfold too, and isn't in the spread.", "200 °C": {"log10_of_the_rate_per_s": {"ωB97M-V": -7.4, "PBE0-D3(BJ)": -5.9, "r²SCAN-D4": -4.4, "ωB97M(2)": -7.7, "CCSD(T)": -7.6}, "spread_across_methods_in_powers_of_ten": 3.3, "in_ωB97M-V": {"set_by": "the saddle", "ΔH_kJ_per_mol": 180, "log10_of_the_prefactor_of_exp(−ΔH/RT)_per_s": 12.5}}, "300 °C": {"log10_of_the_rate_per_s": {"ωB97M-V": -3.8, "PBE0-D3(BJ)": -2.6, "r²SCAN-D4": -1.3, "ωB97M(2)": -4.0, "CCSD(T)": -4.0}, "spread_across_methods_in_powers_of_ten": 2.7, "in_ωB97M-V": {"set_by": "the saddle", "ΔH_kJ_per_mol": 181, "log10_of_the_prefactor_of_exp(−ΔH/RT)_per_s": 12.6}}, "400 °C": {"log10_of_the_rate_per_s": {"ωB97M-V": -1.3, "PBE0-D3(BJ)": -0.2, "r²SCAN-D4": 0.9, "ωB97M(2)": -1.4, "CCSD(T)": -1.4}, "spread_across_methods_in_powers_of_ten": 2.3, "in_ωB97M-V": {"set_by": "the saddle", "ΔH_kJ_per_mol": 181, "log10_of_the_prefactor_of_exp(−ΔH/RT)_per_s": 12.7}}}, "species": [{"species": "Pb(OEt)4", "name": "tetraethoxolead", "formula": "C8H20O4Pb", "spin": "singlet", "starts_relaxed": {"by the learned potential": 68, "by DFT, until clearly higher": 2}, "in_PBE0-D3(BJ)": {"bonds_to_the_centre": [{"ligand": "OEt", "count": 3, "distances_Å": {"Pb–O": 2.07}, "bond_order": 0.68, "relaxed_force_constant_N_per_m": 241, "ligand's_intrinsic_charge_e": -0.42}, {"ligand": "OEt", "count": 1, "distances_Å": {"Pb–O": 2.057}, "bond_order": 0.72, "relaxed_force_constant_N_per_m": 251, "ligand's_intrinsic_charge_e": -0.38}], "angles_degrees": {"O–Pb–O": [105, 107, 109, 114]}, "centre's_charge_e": {"intrinsic": 1.59, "Bader": 2.03}, "dipole_moment_D": 1.08, "highest_filled_level_eV": -7.58, "orbital_gap_eV": 4.83, "zero_point_energy_kJ_per_mol": 731.3, "entropy_at_298_K_J_per_mol_K": 619, "strongest_harmonic_infrared_bands_[cm⁻¹,km/mol]": [[1095, 389], [1116, 169], [1406, 123], [3006, 172], [3104, 163]], "atoms_Å": "Pb 0.000 0.000 0.000; C 1.616 -1.581 -2.584; C 0.780 -2.388 -1.616; O 0.811 -1.881 -0.299; H 1.215 -0.568 -2.698; H 1.618 -2.041 -3.575; H 2.647 -1.507 -2.234; H -0.249 -2.466 -1.988; H 1.175 -3.408 -1.546; C -2.486 -1.640 1.578; C -1.286 -1.209 2.390; O -0.701 -0.006 1.933; H -2.199 -1.897 0.553; H -3.230 -0.843 1.532; H -2.950 -2.527 2.015; H -1.590 -1.003 3.423; H -0.546 -2.017 2.425; C -1.817 2.651 -1.049; C -1.560 1.536 -2.037; O -1.463 0.264 -1.432; H -0.958 2.788 -0.384; H -1.973 3.600 -1.569; H -2.700 2.436 -0.446; H -2.398 1.457 -2.739; H -0.663 1.761 -2.629; C 2.989 0.589 1.315; C 2.711 1.269 -0.006; O 1.344 1.550 -0.223; H 2.563 -0.420 1.333; H 2.565 1.161 2.142; H 4.065 0.485 1.478; H 3.213 2.243 -0.037; H 3.121 0.671 -0.830"}}, {"species": "PbH(OEt)3", "name": "triethoxohydridolead", "formula": "C6H16O3Pb", "spin": "singlet", "starts_relaxed": {"by the learned potential": 68, "by DFT, until clearly higher": 3}, "in_PBE0-D3(BJ)": {"bonds_to_the_centre": [{"ligand": "H", "count": 1, "distances_Å": {"Pb–H": 1.734}, "bond_order": 0.86, "relaxed_force_constant_N_per_m": 202, "ligand's_intrinsic_charge_e": -0.07}, {"ligand": "OEt", "count": 3, "distances_Å": {"Pb–O": 2.06}, "bond_order": 0.71, "relaxed_force_constant_N_per_m": 251, "ligand's_intrinsic_charge_e": -0.44}], "angles_degrees": {"H–Pb–O": [114], "O–Pb–O": [104]}, "centre's_charge_e": {"intrinsic": 1.4, "Bader": 1.8}, "dipole_moment_D": 0.12, "highest_filled_level_eV": -7.54, "orbital_gap_eV": 5.43, "zero_point_energy_kJ_per_mol": 564.9, "entropy_at_298_K_J_per_mol_K": 535, "strongest_harmonic_infrared_bands_[cm⁻¹,km/mol]": [[456, 131], [1096, 285], [1403, 132], [1869, 123], [3001, 135]], "atoms_Å": "Pb 0.000 0.000 0.000; H -1.679 0.287 -0.327; C 1.948 -0.067 -3.033; C 2.117 -1.025 -1.875; O 0.892 -1.364 -1.260; H 1.240 -0.469 -3.760; H 1.587 0.902 -2.681; H 2.904 0.098 -3.538; H 2.830 -0.607 -1.152; H 2.544 -1.971 -2.229; C 0.449 -3.159 1.660; C 1.186 -1.888 2.019; O 0.386 -0.732 1.887; H -0.467 -3.247 2.246; H 1.072 -4.035 1.861; H 0.195 -3.169 0.597; H 1.495 -1.917 3.070; H 2.104 -1.813 1.421; C 1.428 2.551 2.116; C 2.097 1.961 0.895; O 1.187 1.677 -0.147; H 0.856 3.440 1.844; H 0.756 1.822 2.575; H 2.173 2.836 2.863; H 2.671 1.070 1.184; H 2.815 2.677 0.477"}}, {"species": "MeCHO", "name": "acetaldehyde", "formula": "C2H4O", "smiles": "CC=O", "spin": "singlet"}], "run_times": ["search over shapes, conformers and spins, with the learned potential OrbMol-v2, 3 runs (7 to 33 atoms): 18 to 615 s each on 4 vCPUs (AMD EPYC).", "PBE0-D3(BJ) relaxations and vibrations, in the DFT code, 2 runs (26 to 33 atoms): 529 to 702 s each on 16 vCPUs (AMD EPYC).", "single points in four functionals, with PBE0's charges and bond orders, in the DFT code, 3 runs (26 to 33 atoms): 215 to 237 s each on 16 vCPUs (AMD EPYC).", "PBE0-D3(BJ) relaxations and vibrations, in the DFT code (7 atoms): 23 s on 4 vCPUs (AMD EPYC).", "single points in four functionals, with PBE0's charges and bond orders, in the DFT code (7 atoms): 18 s on 4 vCPUs (AMD EPYC).", "PBE0 single points without and with spin–orbit coupling, in the DFT code, 2 runs (33 atoms): 28 to 29 s each on 16 vCPUs (AMD EPYC).", "CCSD(T) in a triple-zeta basis, and MP2 in a quadruple-zeta one, in the DFT code, 3 runs (26 to 33 atoms): 48 to 78 s each on one H200.", "PBE0 single points without and with spin–orbit coupling, in the DFT code (26 atoms): 54 s on 8 vCPUs (Intel Xeon).", "PBE0 single points without and with spin–orbit coupling, in the DFT code (7 atoms): 4 s on 4 vCPUs (AMD EPYC).", "CCSD(T) in a triple-zeta basis, and MP2 in a quadruple-zeta one, in the DFT code (7 atoms): 10 s on 4 vCPUs (AMD EPYC).", "search for the saddle point, with the learned potential OrbMol-v2 (33 atoms): 2,230 s on 4 vCPUs (AMD EPYC).", "PBE0-D3(BJ) saddle search and vibrations, in the DFT code (33 atoms): 522 s on 16 vCPUs (AMD EPYC)."]}